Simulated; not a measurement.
{"formula": "CsTcF6", "space_group": "R-3m", "property": "relaxed structure and formation energy", "method": {"name": "r²SCAN", "program": "dft", "known_error": "On oxides and halides in our tests, it missed measured formation enthalpies by 0.07 eV per atom and volumes by 1% on average. Its competing phases and elements may have used any of our builds. Put on one zero, their energies agreed within 0.13 meV per atom in nine of ten, but about one magnetic run in fifty ended in another state."}, "notes": ["A learned potential took the relaxation's first steps, and DFT finished it. No distortion of lower symmetry was looked for, except any that an order of spins or orbitals brings, so the crystal may be unstable against one.", "The hull is built from a list of measured and predicted phases of these elements, in the same method. Most of those were relaxed by a learned potential and then loosely by DFT, which in a few left the potential's cell as it was.", "In our tests the cohesive energies of 22 transition metals missed by 0.4 eV per atom on average, and a compound carries its elements' errors in proportion.", "The density takes Tc's mass number as 98.", "The formation energy is relative to bcc Cs, hcp Tc and F₂ molecules.", "Our list of phases has no other structure of this formula, so none was compared.", "Technetium has no stable isotope, so this crystal is radioactive.", "r²SCAN can choose the wrong magnetic order, or give one to a crystal that really has none."], "caution": "Some of these results are doubtful; see the notes after them.", "values": {"formation_energy_eV_per_atom": -2.621, "energy_above_hull_meV_per_atom": 0, "cohesive_energy_eV_per_atom": 4.15, "band_gap_eV": 0.3, "gap_is_direct": true, "least_direct_gap_eV": 0.3, "density_g_per_cm3": 3.86, "volume_Å3_per_atom": 18.52, "magnetic_order": "ferromagnetic", "kind_of_order_is_decided_in_this_method": false, "net_moment_μB_per_formula_unit": 2.0, "dimensions_of_bonding": 3, "is_polar": false, "nearest_neighbours_Å": {"Tc–F": 1.88, "Cs–F": 3.11}, "neighbours": {"Cs": "12 F (6 at 3.11 and 6 at 3.28 Å)", "Tc": "6 F at 1.88 Å [TcF₆ octahedron]", "F": "1 Tc at 1.88 Å and 2 Cs at 3.11 and 3.28 Å"}, "shortest_distances_of_other_pairs_Å": {"Cs–Tc": 4.0}, "lowest_mixture_of_other_formulas": [{"formula": "CsTc2F11", "space_group": "Ibam", "share_of_atoms": 0.438, "formation_energy_eV_per_atom": -2.471, "structure_is_from": "Alexandria"}, {"formula": "CsTcF7", "space_group": "Pbca", "share_of_atoms": 0.281, "formation_energy_eV_per_atom": -2.435, "structure_is_by_analogy": true}, {"formula": "Cs2TcF6", "space_group": "P-3m1", "share_of_atoms": 0.281, "formation_energy_eV_per_atom": -2.886, "structure_is_from": "the Materials Project"}], "energy_above_that_mixture_meV_per_atom": -43}, "structure": {"cell": {"a": 8.014, "c": 7.992}, "sites": [["Cs", "3a", 0, 0, 0], ["Tc", "3b", 0, 0, 0.5], ["F", "18h", 0.11, 0.89, 0.6366]], "relaxed_in": "r²SCAN", "before_relaxation": {"source": "a guess, made by putting other elements into another crystal's structure, and relaxing or resizing it with learned potentials", "space_group": "R-3m", "cell": {"a": 7.944, "c": 7.979}, "sites": [["Cs", "3a", 0, 0, 0], ["Tc", "3b", 0, 0, 0.5], ["F", "18h", 0.1102, 0.8898, 0.6379]]}}, "notes_on_the_results": {"notes": ["Another state ties with parallel spins, which are shown by convention.", "The lowest orders that were compared lie within 1 meV per magnetic atom of each other, so in this method the crystal would order only below about 10 K, if at all, unless other pairs of spins couple more strongly.", "The relaxed crystal is itself among the listed phases, one built by analogy with a form of CsRuF₆.", "The magnetic order is undecided, since the lowest states are too close to rank with confidence.", "A distortion to a lower symmetry shifts atoms by up to 0.03 Å, which is averaged out in the structure that is given.", "The band gap is direct, at the zone-boundary point k = (0.5, 0.5, 0). Both edges of the gap belong to the majority spin. Here k is in the reciprocal axes of the conventional cell.", "Without a U, the gap in r²SCAN of a compound with moments on an open d shell can be several times too narrow."]}, "run_times": {"relaxation_and_ground_state": ["The learned potential PET-MAD, first guess at the structure, which DFT may not use (8 atoms): 22 s on 4 vCPUs (AMD EPYC).", "r²SCAN single point, 6 runs (spin-polarised): from 15 s (8 atoms, 80 k-points) to 33 s (8 atoms, 432 k-points, light settings) on 4 vCPUs (Intel Xeon), summing to 2.4 min.", "r²SCAN single point, 2 runs (spin-polarised): 11 s (8 atoms, 686 k-points) and 16 s (32 atoms, 108 k-points, light settings) on 16 vCPUs.", "r²SCAN relaxation (8 atoms, 7×7×7 k-mesh, spin-polarised, 5 steps): 35 s on 16 vCPUs (Intel Xeon).", "r²SCAN single point, 4 runs (8 atoms, light settings): from 10 s (250 k-points) to 17 s (128 k-points, spin-polarised) on 4 vCPUs (Intel Xeon), summing to 57 s.", "r²SCAN single point, 9 runs (spin-polarised): from 7 s (8 atoms, 288 k-points) to 24 s (16 atoms, 147 k-points) on 16 vCPUs, summing to 2.4 min.", "r²SCAN relaxation, 2 runs (spin-polarised): 35 s (16 atoms, 64 k-points, 8 steps) and 54 s (8 atoms, 128 k-points, 12 steps) on 16 vCPUs (Intel Xeon).", "r²SCAN single point with band energies, 2 runs (8 atoms, 288 k-points, spin-polarised): 10 s (bands at 222 k-points) and 10 s (bands at 21 k-points) on 16 vCPUs (AMD EPYC).", "Together these used 99 vCPU-minutes."]}}